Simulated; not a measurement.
{"formula": "CsLiSO3·2H2O", "space_group": "Cm", "property": "Seebeck coefficient against doping and temperature", "of": {"carriers": "holes"}, "method": {"name": "Boltzmann equation at a constant relaxation time, on r²SCAN's bands with spin–orbit coupling", "program": "The DFT code and BoltzTraP2 26.3.1", "known_error": "In our only tests with gaps over 1 eV in r²SCAN, on three oxides and TiCoSb, whose gaps reach 2.2 eV, it fell short of all 14 measured coefficients, typically by a third."}, "notes": ["BoltzTraP2 interpolated the bands from 269 k-points that symmetry leaves distinct, and misses further points near the edges by about 1 meV.", "Each mass is that of one parabolic band with as many holes and the same conductivity or Seebeck coefficient.", "While one sign of carrier conducts, the coefficient depends on how the relaxation time changes with energy, and not on its length. The second set of values has scattering in proportion to the density of states, which in doped crystals missed measurements by more, nearly always falling short, and sometimes had the wrong sign.", "Doping only moves the Fermi level in the static crystal's bands, which is crude at 10²¹ per cm³. Phonon drag and polarons are left out, and whether the crystal can be so doped or so heated isn't calculated.", "The remaining notes are on the crystal's structure and ground state.", "The gap in r²SCAN is typically 20 to 30% too narrow, by our tests."], "caution": "Some of these results are doubtful; see the notes after them.", "values": {"net_doping_per_cm3": [1e+18, 1e+19, 1e+20, 1e+21], "seebeck_coefficient_microvolt_per_K": {"300 K": [735, 536, 340, 152], "600 K": [788, 590, 391, 191], "900 K": [806, 607, 408, 206]}, "seebeck_coefficient_with_scattering_by_density_of_states_microvolt_per_K": {"300 K": [686, 488, 296, 142], "600 K": [783, 585, 387, 196], "900 K": [809, 610, 412, 212]}, "seebeck_coefficient_by_axis_microvolt_per_K": {"best conducting": {"300 K": [742, 544, 347, 157], "600 K": [791, 592, 394, 193], "900 K": [805, 607, 408, 205]}, "second": {"300 K": [666, 468, 269, 63], "600 K": [707, 509, 309, 100], "900 K": [877, 678, 482, 296]}, "third": {"300 K": [659, 461, 262, 64], "600 K": [789, 590, 395, 228], "900 K": [731, 532, 333, 127]}}, "conductivity_over_relaxation_time_1e18_per_ohm_m_s": {"300 K": [0.0058, 0.058, 0.57, 5.1], "600 K": [0.0046, 0.046, 0.45, 4.3], "900 K": [0.0039, 0.038, 0.38, 3.6]}, "conductivity_over_relaxation_time_by_axis_1e18_per_ohm_m_s": {"best conducting": {"300 K": [0.016, 0.16, 1.6, 14], "600 K": [0.013, 0.13, 1.3, 12], "900 K": [0.011, 0.11, 1.1, 10]}, "second": {"300 K": [0.0011, 0.011, 0.1, 0.62], "600 K": [0.00046, 0.0046, 0.044, 0.32], "900 K": [0.00034, 0.0034, 0.033, 0.33]}, "third": {"300 K": [0.00063, 0.0063, 0.059, 0.34], "600 K": [0.00033, 0.0033, 0.032, 0.27], "900 K": [0.00027, 0.0027, 0.026, 0.2]}}, "fermi_level_below_the_valence_band_top_eV": {"300 K": [-0.16, -0.1, -0.04, 0.03], "600 K": [-0.37, -0.25, -0.13, 0.0], "900 K": [-0.6, -0.42, -0.24, -0.05]}, "conductivity_mass_in_electron_masses": {"300 K": [4.9, 4.9, 4.9, 5.5], "600 K": [6.2, 6.2, 6.2, 6.6], "900 K": [7.3, 7.3, 7.4, 7.8]}, "seebeck_mass_in_electron_masses": {"300 K": [6.5, 6.5, 6.5, 6.2], "600 K": [4.9, 4.9, 4.9, 4.4], "900 K": [3.7, 3.7, 3.7, 3.4]}, "highest_power_factor_over_relaxation_time_1e10_W_per_m_K2_s": {"300 K": 12, "600 K": 16, "900 K": 15}, "doping_at_that_power_factor_per_cm3": {"300 K": 8e+20, "600 K": 1e+21, "900 K": 1e+21}, "seebeck_coefficient_at_that_power_factor_microvolt_per_K": {"300 K": 173, "600 K": 191, "900 K": 206}, "gap_of_these_bands_eV": 5.01}, "structure": {"cell": {"a": 11.914, "b": 5.655, "c": 4.766, "beta": 108.67}, "sites": [["Cs", "2a", 0, 0, 0], ["Li", "2a", 0.3216, 0, 0.3788], ["H", "2a", 0.5413, 0, 0.4515], ["H", "2a", 0.5417, 0, 0.7859], ["H", "4b", 0.2363, 0.1347, 0.7816], ["S", "2a", 0.7405, 0, 0.2804], ["O", "2a", 0.2247, 0, 0.6454], ["O", "2a", 0.4903, 0, 0.5781], ["O", "2a", 0.6044, 0, 0.1691], ["O", "4b", 0.2763, 0.2841, 0.1341]], "relaxed_in": "r²SCAN", "starting_structure": "a measured one from the Crystallography Open Database"}, "ground_state": {"method": "r²SCAN", "program": "dft", "energy_above_hull_meV_per_atom": 45, "magnetic_order": "none"}, "notes_on_the_results": {"notes": ["The bands have a gap of 5.01 eV, against a gap of 5.01 eV without spin–orbit coupling.", "Within 0.3 eV of their top, the valence bands have maxima at the zone-boundary point k = (1, 0, −0.5) (one valley). Here k is in the reciprocal axes of the conventional cell. Valleys with a barrier of under 15 meV between them count as one.", "The values without an axis are for grains of all orientations side by side. In so low a symmetry the axes are the conductivity's principal ones, which are found anew at each doping and temperature. It can conduct under 5% as well along the second and along the third as it does at best, so the coefficient there is of little use.", "The highest power factor is sought among the dopings of 10¹⁷ to 10²¹ per cm³ that give the coefficient the carriers' own sign, and leave the Fermi level within 0.5 eV of the gap. At 600 and 900 K it is still rising at one of those limits."]}, "run_times": {"this_property": ["r²SCAN+SOC single point with band energies, 3 runs (12 atoms, 60 k-points): from 15 s (bands at 19 k-points) to 20 s (bands at 212 k-points) on 16 vCPUs, summing to 51 s.", "BoltzTraP2, band interpolation and Boltzmann transport (12 atoms, 8 bands, 269 irreducible k-points): 6 s on 4 vCPUs (AMD EPYC).", "BoltzTraP2, band interpolation and search for valleys (12 atoms, 8 bands, 269 irreducible k-points): 3 s on 4 vCPUs (AMD EPYC).", "Together these used 14 vCPU-minutes."]}}